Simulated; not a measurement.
{"formula": "Cd4P2I3", "space_group": "Pbca", "property": "a calculation that gave no result", "of": "relaxed structure and ground state", "method": {"name": "r²SCAN", "program": "ABINIT 10.8.3", "in_general": "The crystal is relaxed with density functional theory in ABINIT, a plane-wave PAW code, using r²SCAN, a meta-GGA functional, with spin. DFT starts from a learned potential's guess (PET-MAD or PET-OMat) where that lies near the starting structure, and from the starting structure too where the guess goes far. A few collinear magnetic orders are tried wherever a moment survives, and the relaxation keeps the starting symmetry unless such an order lowers it. All this is at 0 K, for perfectly ordered crystals, without zero-point energy, spin–orbit coupling, a Hubbard U or long-range dispersion forces. ABINIT's PAW files are the JTH set, which was made with PBE."}, "notes": ["Its times may leave out other runs that it had begun."], "structure": {"relaxed_in": null, "starting_structure": "a measured one from the Crystallography Open Database", "before_relaxation": {"space_group": "Pbca", "cell": {"a": 12.654, "b": 12.89, "c": 12.725}, "sites": [["Cd", "8c", 0.041, 0.2146, 0.0735], ["Cd", "8c", 0.0881, 0.0579, 0.7902], ["Cd", "8c", 0.0947, 0.5178, 0.9304], ["Cd", "8c", 0.2032, 0.5928, 0.5745], ["P", "8c", 0.0531, 0.5476, 0.452], ["P", "8c", 0.0964, 0.102, 0.5982], ["I", "8c", 0.0631, 0.7485, 0.676], ["I", "8c", 0.1828, 0.0748, 0.247], ["I", "8c", 0.2471, 0.6812, 0.9296]]}}, "notes_on_the_results": {"notes": ["The electrons did not reach self-consistency."]}, "run_times": {"this_calculation": ["The learned potential PET-MAD, first guess at the structure, which DFT may not use (72 atoms): 16 s on 4 vCPUs (AMD EPYC).", "ABINIT, r²SCAN single point, with its SCF unconverged, 2 runs (72 atoms, 2 k-points, spin-polarised, light settings): 97 min to 2.0 h each on 32 vCPUs (AMD EPYC).", "ABINIT, check of an input that wasn't run, unfinished: 2 s on 16 vCPUs (AMD EPYC).", "Together these used 115 vCPU-hours."]}}